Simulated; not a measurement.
{"formula": "Ba3Sr5MnTi7O24", "space_group": "Cm", "property": "magnetic ground state among collinear orders", "method": {"name": "r²SCAN+U (U = 1.7 eV on Mn and 1.4 eV on Ti)", "program": "dft", "known_error": "On oxides and halides with a U in our tests, it told rightly whether a magnet has a net moment or is an antiferromagnet in 158 of 184, missed measured ordered moments by 0.3 μB on average, and gave an order to 10 of 11 that really have none. Its competing phases and elements may have used any of our builds. Put on one zero, their energies agreed within 0.13 meV per atom in nine of ten, but about one magnetic run in fifty ended in another state."}, "notes": ["The moments are spins alone, and a site's is that within a sphere whose radius is about 0.4 of its atom's shortest bond.", "In our tests on oxides, the gap in r²SCAN with a U missed measured ones by 0.5 eV on average, and was about as often too wide as too narrow."], "caution": "Some of these results are doubtful; see the notes after them.", "structure": {"cell": {"a": 11.121, "b": 11.115, "c": 7.882, "beta": 89.94}, "sites": [["Ba", "2a", 0, 0, 0], ["Ba", "4b", 0.2473, 0.2482, -0.0009], ["Sr", "2a", -0.002, 0, 0.494], ["Sr", "2a", 0.4966, 0, 0.4961], ["Sr", "2a", 0.4945, 0, -0.0036], ["Sr", "4b", 0.2463, 0.2493, 0.4949], ["Mn", "2a", 0.2479, 0, 0.25], ["Ti", "2a", 0.2472, 0, 0.7369], ["Ti", "2a", 0.7447, 0, 0.2476], ["Ti", "2a", 0.7446, 0, 0.7409], ["Ti", "4b", 0.4951, 0.2476, 0.2487], ["Ti", "4b", 0.4957, 0.2492, 0.7409], ["O", "2a", 0.2513, 0, 0.4978], ["O", "2a", 0.253, 0, 0.0093], ["O", "2a", 0.7459, 0, 1.0043], ["O", "2a", 0.7492, 0, 0.5019], ["O", "4b", 0.1232, 0.3761, 0.2581], ["O", "4b", 0.1234, 0.3764, 0.7464], ["O", "4b", 0.1257, 0.125, 0.7431], ["O", "4b", 0.1275, 0.1226, 0.2593], ["O", "4b", 0.3745, 0.3738, 0.2587], ["O", "4b", 0.3748, 0.3739, 0.7448], ["O", "4b", 0.3744, 0.122, 0.2568], ["O", "4b", 0.376, 0.123, 0.7463], ["O", "4b", 0.4991, 0.2461, 1.0038], ["O", "4b", 0.4997, 0.2484, 0.5011]], "relaxed_in": "r²SCAN+U (U = 1.7 eV on Mn and 1.4 eV on Ti)", "starting_structure": "a calculated one from the Materials Project"}, "values": {"magnetic_order": "antiferromagnetic", "kind_of_order_is_decided_in_this_method": true, "net_moment_μB_per_formula_unit": 0.0, "site_moments_μB": {"Mn": [2.59, -2.59]}, "list_of_orders": [{"order": "the ground state's order (spins opposed in all of the Mn–Mn pairs at 7.86 Å and all at 7.88 Å)", "energy_meV_per_magnetic_atom": -2.6}, {"order": "spins opposed in half of the Mn–Mn pairs at 7.86 Å and all at 7.88 Å", "energy_meV_per_magnetic_atom": -2.1}, {"order": "spins opposed in all of the Mn–Mn pairs at 7.86 Å and none at 7.88 Å", "energy_meV_per_magnetic_atom": -2.0}, {"order": "spins opposed in none of the Mn–Mn pairs at 7.86 Å and all at 7.88 Å", "energy_meV_per_magnetic_atom": -1.2}, {"order": "parallel spins", "energy_meV_per_magnetic_atom": 0}]}, "ground_state": {"method": "r²SCAN+U", "program": "dft", "energy_above_hull_meV_per_atom": 14}, "notes_on_the_results": {"notes": ["By their coarse meshes of k-points, the list's energies can be several meV off.", "Spins are opposed in all of the Mn–Mn pairs at 7.86 Å and in all at 7.88 Å. With its spins parallel, the net moment is 3.00 μB per formula unit, which counts the spin outside the spheres too.", "This is the lowest state found from seven collinear starts. The list's distances and energies, per Mn, are from rougher runs with fewer k-points, on the structure relaxed from parallel spins. With the full k-points, and relaxed only where that promised a gain, this state lies 2.3 meV per Mn below parallel spins. Relaxing this order promised next to no gain, so its structure is the one to which the parallel start relaxed. The list leaves out further states, from −1.2 up."]}}